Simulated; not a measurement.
{"film": "amorphous In–Ga–Zn oxide (In:Ga:Zn = 2:3:1)", "defect": "one Cl in place of an O", "series": "Cl atoms in place of O in amorphous In–Ga–Zn oxide (In:Ga:Zn = 2:3:1), from site to site", "method": "Plane-wave PAW DFT in our DFT code, at the one k-point (¼, ¼, ¼) and at the film's own fixed lattice. r²SCAN found the structures, with the middle of a smooth cutoff at 330 eV in the searches and then at 540 eV. HSE06, DD-PBE0 and HISS are single points at those structures, at 510 eV. DD-PBE0 has 1/ε∞ = 0.282 of exact exchange, by the film's calculated ε∞, and HISS is a double range-separated hybrid. An even number of electrons was relaxed without spin, and then tested for a lower magnetic state in r²SCAN, but not in the hybrids. \"HSE06, relaxed\" is no single point, but has each structure converged again in HSE06. At each charge DFT relaxed starting structures about the site. Where a first round of those gave a form of the wanted sort, with an even number of electrons, a learned potential proposed more. The lowest form of that sort was taken, which needn't be the lowest in the cell. Where hops were searched, it then settled, step by step, into any lower minimum that it reaches with its charge kept, either over less than 0.2 eV or, if that minimum is no hop away, by a way no higher than its lowest hop. The film wasn't annealed about it. At +1 it's the ion Cl⁻ at the chosen O's site, or within 2.5 Å of it. At −1, r²SCAN searched for a form that traps two further electrons on metals, of which one lies within 4.2 Å of that site or of the ion. Where there is none, or the level (+1/−1) lies over the conduction edge, it's a shallow donor as far as this search shows, and any such trap is at most metastable. Its starts had the ion at or beside its site, so that form and level are for an ion that has had no time to diffuse away. Parting into a neutral vacancy and a distant ion is often lower, and is estimated apart, where both were calculated. That adds the vacancy's formation energy to that of the added ion that is its cell's lowest in r²SCAN, with no interaction or barrier. Charge 0 wasn't searched, since all three traps of one electron that we tested gave it to the band in a larger cell. A formation energy has the Fermi level at the same method's conduction edge, counts Cl from ½Cl₂ and O from ½O₂ at rest, and has Kumagai and Oba's correction for a charge's images. A level (q/q′) is the Fermi level at which those charges' lowest forms tie. Unless they say otherwise, levels are counted from the same method's conduction edge in the perfect cell, with its atoms at rest, so a positive one is in the band. The valence edge is that cell's highest filled level, and a level under it means that the holes would rather be in the band. Two charges' forms may lie at different places, and what is calculated from both then includes the energy of that move. The edges are from a 2×2×2 mesh through Γ. Electrons that spread over more than a quarter of the atoms are the band's, and give no value. Atoms' charges and spins, lengths and harmonic wavenumbers are r²SCAN's, the last with all but the defect's own atoms held. A free energy adds the ideal gases, those atoms' modes and an O₂'s spin states, less the chosen O's three modes for each O of the film that those atoms include or replace, and no other change in the film's vibrations or edges. To see whether the glass itself had relaxed, each of r²SCAN's forms was undone and relaxed, which can miss a gain. A form one hop away wasn't, and may include one. It's the end of a hop that was recorded, and others may end lower. In, Ga and Zn count as bonded to O, F or N within 2.65, 2.35 and 2.5 Å, and to Cl within 0.35 more. Two anions are bonded within 2.1 Å, or 2.3 with Cl. A metal's count of O leaves out an added O₂. Its bond to O is broken or made if it passes that length by 0.15 Å on both sides. Coordinates are in Å from the middle of the defect's anions, or from the O that has most of a lone hole, as are a form's distances to the chosen site and to other forms. The film's change leaves out any atom that is added or taken out, with its bonds.", "film's_making": "The film is modelled by 8 cubic, periodic and stoichiometric cells of 174 atoms, with no surface and no hydrogen of their own. A learned potential cooled each from a melt, at 10 K/ps from 1,900 to 700 K, at no pressure. r²SCAN relaxed the cells to zero pressure, though a cube keeps a shear stress of about 1 GPa, and aged them: it put a vacancy (neutral, and +2) or a proton at each O, or a hydride beside each metal atom, relaxed, undid that and relaxed again, and kept any form that was over 0.04 eV lower with no O–O or metal–metal bond. A wider search can still find lower ones. A sputtered or ALD film isn't made so, and its structure may differ.", "known_errors": "At 30 sites of ten such defects in three compositions, r²SCAN's search was repeated with up to twice the starts and other random shakes. Of their 55 forms, 51 kept their energy within 0.05 eV. The other four differed by 0.3 to 0.5 eV (20 to 35% of r²SCAN's mean gap), two each way, so a search can miss a lower form. The two that fell were among the five traps beside F or Cl, so the level (+1/−1) may well be too high, there by 0.15 eV. In cells four times as large, relaxed again in r²SCAN at the lower cutoff and with no new search, 55 formation energies moved by 0.13 eV, and 39 levels by 0.12 (root mean squares; both about 9% of that gap). Those of charged added O, of two holes and of two trapped electrons moved by up to 0.5. At the same structures, 16 r²SCAN levels differed in VASP by 0.04 eV, and 47 formation energies by 0.08 (root mean squares; 3 and 6% of that gap). At 15 sites this defect's formation energy at +1 was higher there, by 0.13 eV (9%) on average, for a reason that we haven't traced. From each method's conduction edge, 27 two-electron levels of added O, and of N, F or Cl in an O's place, lay on average 0.60 eV higher in r²SCAN than in the RPA with G₀W₀'s edge, and 0.42 higher in HSE06 (20 and 14% of G₀W₀'s gap). DD-PBE0's and HISS's differed from the RPA's by 2 and 4% of it (root mean squares).", "lab_check": "No energy or level of this defect in an amorphous film was compared with a measurement, so those and their trends with composition are unchecked. In crystals, the enthalpies of making ZnCl₂, GaCl₃ and InCl₃ from their metals' oxides and Cl₂, with O₂ given off, were compared with measured ones, at 298 K and with r²SCAN's harmonic modes. HSE06's were 0.06 eV off for each Cl (a root mean square; 25% of these small enthalpies), within our bar of 0.2 eV, r²SCAN's 28%, DD-PBE0's 24% and HISS's 9%. HSE06's changes between metals were off by 12% of the measured changes, within our bar of 50%. None has dispersion, which would lower these open crystals, so errors may cancel there. HSE06's gap of amorphous InGaZnO₄ is 21% under measured ones, and DD-PBE0's and HISS's are 8 to 9% over.", "cell": {"atoms": "In24 Ga36 Zn12 O102", "side_Å": 12.98, "film's_density_g/cm³": 5.81}, "site": "cell 2, site 93 (InGa2), an O that was chosen at random, apart from its cell's others", "that_O_in_the_perfect_film": {"its_metals_(and_how_many_O_each_has)": "Ga at 1.85 Å (5 O), Ga at 2.02 Å (5 O), In at 2.09 Å (6 O)", "Bader_charge_e": -1.29, "electron's_potential_energy_over_the_mean_at_O_eV": 0.72, "atoms_within_3.5_Å_of_it_xyz": "O 0.00 0.00 0.00; Ga -0.20 -0.24 1.83; Ga -0.71 -1.09 -1.54; In -0.44 1.90 -0.75; O -0.32 0.52 -2.48; O -1.79 0.90 1.95; O 1.20 -1.68 1.93; O -2.41 -1.29 -0.82; O -0.14 -2.78 -1.06; O 1.11 0.85 2.67; O -2.54 1.85 -0.79; O 3.31 -0.01 0.44; O -0.19 3.20 0.97; O 1.70 2.60 -1.28; Ga 2.67 -0.52 2.12"}, "cell's_gap_eV": {"r²SCAN": 1.59, "HSE06": 2.67, "DD-PBE0": 3.68, "HISS": 3.64, "HSE06, relaxed": 2.68}, "calculated_static_permittivity_in_the_correction": 12.9, "charges": [{"charge": "+1", "starting_structures": "24", "it_is": "a chloride ion", "its_anions": [{"atom": "Cl", "its_metals_(and_how_many_O_each_has)": "Ga at 2.33 Å (4 O), In at 2.48 Å (5 O)", "Bader_charge_e": -0.64}], "from_the_chosen_site_Å": 0.57, "film's_change": {"furthest_move": "Ga by 0.44 Å", "bonds_broken": "1 Ga–O"}, "atoms_within_3.5_Å_xyz": "Cl 0.00 0.00 0.00; Ga -0.68 -0.28 2.21; In -1.04 2.03 -0.97; Ga -1.46 -1.27 -1.96; O -0.95 0.46 -2.55; O 0.75 -1.65 2.08; O 2.96 -0.02 0.46; Zn 2.52 1.68 -0.17; O -2.29 0.74 1.92; O 0.48 0.94 2.90; O 1.15 2.57 -1.36; O -0.77 -2.81 -1.24; Ga 2.31 -0.64 2.09; O 2.06 -2.47 -0.47; O -2.90 -1.24 -0.83; O -0.76 3.16 0.89; In 1.04 1.19 -3.01", "its_own_atoms'_wavenumbers_cm⁻¹": [325, 227, 161], "formation_energy_eV": {"r²SCAN": 1.13, "HSE06": 1.39, "DD-PBE0": 1.77, "HISS": 1.73, "HSE06, relaxed": 1.41}, "of_which_the_images'_correction_in_r²SCAN_eV": 0.1, "to_add_for_a_free_energy_eV": {"against": "1 bar of Cl₂ and 0.2 bar of O₂", "100 °C": -0.03, "250 °C": -0.05}}, {"charge": "−1", "starting_structures": "44, of which 32 shared their charge with a band, or had no bond to hold it", "it_is": "a chloride ion, with two electrons trapped near it", "its_anions": [{"atom": "Cl", "its_metals_(and_how_many_O_each_has)": "Ga at 2.32 Å (4 O), In at 2.49 Å (5 O)", "Bader_charge_e": -0.65}], "trapped_electrons": {"of_the_highest_filled_level": "Ga with 3 O has 24% (and gains 0.70 e), Ga with 4 O has 15% (and gains 0.48 e)", "closest_of_those_metals": "Ga–Ga at 2.55 Å, against 3.10 in the perfect film"}, "from_the_chosen_site_Å": 0.61, "film's_change": {"furthest_move": "O by 1.98 Å", "move_over_0.5_Å": "3 O, 1 Ga and 1 Zn", "bonds_broken": "1 In–O, 1 Ga–O and 1 Zn–O", "bonds_made": "3 In–O and 3 Ga–O"}, "atoms_within_3.5_Å_xyz": "Cl 0.00 0.00 0.00; Ga -0.67 -0.31 2.20; In -1.08 1.99 -1.03; O -1.00 0.47 -2.55; O 0.75 -1.67 2.14; Zn 2.47 1.68 -0.15; O 2.97 -0.02 0.49; O 0.50 0.92 2.89; O -2.31 0.65 1.96; Ga -1.99 -1.48 -1.87; O -0.90 -2.80 -1.04; O 1.13 2.59 -1.34; O 1.97 -2.46 -0.38; Ga 2.30 -0.63 2.13; O -0.81 3.11 0.84; In 1.00 1.17 -2.99", "its_own_atoms'_wavenumbers_cm⁻¹": [317, 229, 149], "trapped_electrons'_Kohn–Sham_level_from_the_conduction_edge_eV": {"r²SCAN": -0.45, "HSE06": -1.05, "DD-PBE0": -1.95, "HISS": -1.6, "HSE06, relaxed": -1.26}, "formation_energy_eV": {"r²SCAN": 3.79, "HSE06": 3.8, "DD-PBE0": 3.41, "HISS": 3.83, "HSE06, relaxed": 3.74}, "of_which_the_images'_correction_in_r²SCAN_eV": 0.06, "to_add_for_a_free_energy_eV": {"against": "1 bar of Cl₂ and 0.2 bar of O₂", "100 °C": -0.04}}], "between_the_charges'_forms_in_r²SCAN_Å": {"+1 and −1": 0.1}, "levels_from_the_conduction_edge_eV": {"(+1/−1)": {"r²SCAN": 1.33, "HSE06": 1.21, "DD-PBE0": 0.82, "HISS": 1.05, "HSE06, relaxed": 1.17}}, "stablest_of_these_charges_at_the_conduction_edge,_before_any_hop": {"r²SCAN": "+1", "HSE06": "+1", "DD-PBE0": "+1", "HISS": "+1", "HSE06, relaxed": "+1"}, "those_methods_agree_on_it": true, "formation_energy_of_this_site's_bare_vacancy,_before_any_settling_elsewhere,_by_charge_eV": {"+2": {"r²SCAN": 2.38, "HSE06": 2.56, "DD-PBE0": 3.45, "HISS": 3.51, "HSE06, relaxed": 2.63}, "0": {"r²SCAN": 3.1, "HSE06": 2.88, "DD-PBE0": 2.94, "HISS": 3.22, "HSE06, relaxed": 2.88}}, "energy_of_filling_it_from_½Cl₂,_with_electrons_at_the_conduction_edge_eV": {"from charge 0 to +1": {"r²SCAN": -1.97, "HSE06": -1.5, "DD-PBE0": -1.17, "HISS": -1.49, "HSE06, relaxed": -1.46}, "from charge +2 to +1": {"r²SCAN": -1.25, "HSE06": -1.18, "DD-PBE0": -1.68, "HISS": -1.77, "HSE06, relaxed": -1.21}}, "if_it_parts_into_that_vacancy_and_a_distant_ion": {"added_ions_compared_in_this_cell": 1, "formation_energy_of_the_lowest_at_−1_eV": {"r²SCAN": -0.77, "HSE06": -0.56, "DD-PBE0": -1.03, "HISS": -1.08, "HSE06, relaxed": -0.59}, "its_sum_with_the_neutral_vacancy's_eV": {"r²SCAN": 2.33, "HSE06": 2.33, "DD-PBE0": 1.91, "HISS": 2.15, "HSE06, relaxed": 2.29}, "that_sum_over_the_searched_form_at_−1_eV": {"r²SCAN": -1.46, "HSE06": -1.47, "DD-PBE0": -1.5, "HISS": -1.68, "HSE06, relaxed": -1.46}, "level_(+1/−1)_with_that_sum,_from_the_conduction_edge_eV": {"r²SCAN": 0.6, "HSE06": 0.47, "DD-PBE0": 0.07, "HISS": 0.21, "HSE06, relaxed": 0.44}}, "notes": ["At charge −1, in r²SCAN, the highest filled level lies within 0.55 eV of the conduction edge, so in a larger cell the band may take its electrons.", "In r²SCAN, HSE06, DD-PBE0, HISS and relaxed HSE06 it's a shallow donor here, unless the ion can leave its site behind, and this form at −1 is at most metastable."], "note_on_the_runs": "A run of rough relaxations has up to four, with the time of all and the steps of the longest.", "run_times": ["rough r²SCAN relaxations of a search, in our DFT code, 30 runs (174 atoms): 63 to 2,528 s each on 4 vCPUs (AMD EPYC, Intel Xeon).", "relaxations with a learned potential, and not DFT (174 atoms): 6 s on one shared H100.", "r²SCAN relaxation and single point, in our DFT code, 3 runs (174 atoms): 306 to 921 s each on 8 vCPUs (Intel Xeon).", "single points in HSE06, DD-PBE0, HISS, with the search for lower states, in our DFT code, 2 runs (174 atoms): 48 to 71 s each on one H100.", "HSE06 relaxation and single point, in our DFT code, 2 runs (174 atoms): 24 to 52 s each on one H100.", "r²SCAN force constants by finite differences, in our DFT code, 3 runs (174 atoms): 190 to 422 s each on 8 vCPUs (AMD EPYC).", "the molecule Cl₂ in each method, with its modes, in our DFT code (2 atoms): 702 s on 8 vCPUs (Intel Xeon).", "the molecule O₂ in each method, in our DFT code (2 atoms): 42 s on one H200.", "single points in HSE06, DD-PBE0, HISS, with the search for lower states, in our DFT code (174 atoms): 1,868 s on 16 vCPUs (Intel Xeon).", "HSE06 relaxation and single point, in our DFT code (174 atoms): 1,232 s on 16 vCPUs (Intel Xeon).", "single points in r²SCAN, HSE06, DD-PBE0, HISS, with the search for lower states, in our DFT code (174 atoms): 2,889 s on 32 vCPUs (AMD EPYC).", "single points in HSE06, with the search for lower states, in our DFT code (174 atoms): 39 s on one H100."]}